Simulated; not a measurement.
{"formula": "SrO2", "space_group": "C2/c", "property": "Seebeck coefficient against doping and temperature", "of": {"carriers": "electrons"}, "method": {"name": "Boltzmann equation at a constant relaxation time, on HSE06's bands with spin–orbit coupling, as our own script fitted them to its levels and r²SCAN's", "program": "The DFT code and BoltzTraP2 26.3.1", "known_error": "In our only tests with gaps over 1 eV in r²SCAN, on three oxides and TiCoSb, whose gaps reach 2.2 eV, it fell short of all 14 measured coefficients, typically by a third."}, "notes": ["BoltzTraP2 interpolated the bands from 657 k-points that symmetry leaves distinct, and misses further points near the edges by about 1 meV.", "Each mass is that of one parabolic band with as many electrons and the same conductivity or Seebeck coefficient.", "The values without an axis are for grains of all orientations side by side. In so low a symmetry the axes are the conductivity's principal ones, which are found anew at each doping and temperature.", "While one sign of carrier conducts, the coefficient depends on how the relaxation time changes with energy, and not on its length. The second set of values has scattering in proportion to the density of states, which in doped crystals missed measurements by more, nearly always falling short, and sometimes had the wrong sign.", "Doping only moves the Fermi level in the static crystal's bands, which is crude at 10²¹ per cm³. Phonon drag and polarons are left out, and whether the crystal can be so doped or so heated isn't calculated.", "The remaining notes are on the crystal's structure and ground state.", "The gap in r²SCAN is typically 20 to 30% too narrow, by our tests."], "caution": "Some of these results are doubtful; see the notes after them.", "values": {"net_doping_per_cm3": [1e+18, 1e+19, 1e+20, 1e+21], "seebeck_coefficient_microvolt_per_K": {"300 K": [-548, -352, -180, -115], "600 K": [-714, -517, -328, -177], "900 K": [-791, -593, -397, -215]}, "seebeck_coefficient_with_scattering_by_density_of_states_microvolt_per_K": {"300 K": [-475, -280, -103, -6], "600 K": [-587, -390, -200, -76], "900 K": [-679, -481, -288, -142]}, "seebeck_coefficient_by_axis_microvolt_per_K": {"best conducting": {"300 K": [-547, -351, -178, -113], "600 K": [-712, -515, -327, -178], "900 K": [-791, -593, -398, -216]}, "second": {"300 K": [-557, -362, -191, -127], "600 K": [-734, -537, -348, -190], "900 K": [-806, -607, -411, -224]}, "third": {"300 K": [-541, -346, -174, -102], "600 K": [-690, -492, -302, -138], "900 K": [-746, -548, -352, -162]}}, "conductivity_over_relaxation_time_1e18_per_ohm_m_s": {"300 K": [0.032, 0.32, 3.1, 26], "600 K": [0.027, 0.27, 2.7, 24], "900 K": [0.024, 0.24, 2.4, 23]}, "conductivity_over_relaxation_time_by_axis_1e18_per_ohm_m_s": {"best conducting": {"300 K": [0.075, 0.75, 7.2, 60], "600 K": [0.064, 0.63, 6.2, 56], "900 K": [0.057, 0.57, 5.6, 53]}, "second": {"300 K": [0.013, 0.13, 1.3, 13], "600 K": [0.013, 0.13, 1.3, 13], "900 K": [0.012, 0.12, 1.2, 12]}, "third": {"300 K": [0.0075, 0.074, 0.7, 5.6], "600 K": [0.0058, 0.058, 0.56, 4.5], "900 K": [0.0044, 0.044, 0.43, 3.6]}}, "fermi_level_above_the_conduction_band_bottom_eV": {"300 K": [-0.1, -0.04, 0.04, 0.16], "600 K": [-0.27, -0.15, -0.02, 0.13], "900 K": [-0.48, -0.3, -0.12, 0.08]}, "conductivity_mass_in_electron_masses": {"300 K": [0.88, 0.89, 0.92, 1.1], "600 K": [1.0, 1.0, 1.1, 1.2], "900 K": [1.2, 1.2, 1.2, 1.2]}, "seebeck_mass_in_electron_masses": {"300 K": [1.5, 1.5, 1.7, 4.3], "600 K": [2.8, 2.8, 3.0, 3.9], "900 K": [3.3, 3.3, 3.4, 3.6]}, "highest_power_factor_over_relaxation_time_1e10_W_per_m_K2_s": {"300 K": 34, "600 K": 77, "900 K": 110}, "doping_at_that_power_factor_per_cm3": {"300 K": 1e+21, "600 K": 1e+21, "900 K": 1e+21}, "seebeck_coefficient_at_that_power_factor_microvolt_per_K": {"300 K": -115, "600 K": -177, "900 K": -215}, "gap_of_these_bands_eV": 5.17}, "structure": {"cell": {"a": 7.45, "b": 3.738, "c": 7.242, "beta": 119.56}, "sites": [["Sr", "4e", 0, 0.1773, 0.25], ["O", "8f", 0.171, 0.3242, 0.0245]], "relaxed_in": "r²SCAN", "starting_structure": "a calculated one from the Open Quantum Materials Database"}, "ground_state": {"method": "r²SCAN", "program": "dft", "energy_above_hull_meV_per_atom": 0, "magnetic_order": "none"}, "notes_on_the_results": {"notes": ["The bands are r²SCAN's, corrected by a fit to HSE06's own levels at 69 k-points. Near the edges the fit misses a point that is left out of it by about 5 meV, on average.", "The bands have a gap of 5.17 eV, against a gap of 3.64 eV in r²SCAN with spin–orbit coupling.", "Within 0.3 eV of their bottom, the conduction bands have minima at the zone-boundary point k = (1, 0, 0) (one valley) and at the zone-boundary point k = (0.5, 0.5, −0.5) (2 valleys, 0.14 eV higher). Here k is in the reciprocal axes of the conventional cell. Valleys with a barrier of under 15 meV between them count as one.", "The highest power factor is sought among the dopings of 10¹⁷ to 10²¹ per cm³ that give the coefficient the carriers' own sign, and leave the Fermi level within 0.5 eV of the gap. At 300, 600 and 900 K it is still rising at one of those limits."]}, "run_times": {"this_property": ["r²SCAN+SOC single point with band energies, 5 runs (6 atoms, 108 k-points): from 10 s (bands at 67 k-points) to 25 s (bands at 271 k-points) on 16 vCPUs (Intel Xeon), summing to 71 s.", "r²SCAN+SOC single point with band energies, 2 runs (6 atoms, 108 k-points): 23 s (bands at 12 k-points) and 26 s (bands at 21 k-points) on 4 vCPUs (Intel Xeon).", "Gaussian-process model of a hybrid's correction to the bands, 3 runs: 2 to 3 s each on 4 vCPUs (AMD EPYC), summing to 8 s.", "HSE06+SOC single point with band energies, 2 runs (6 atoms, 60 k-points, light settings): 29 s (bands at 20 k-points) and 42 s (bands at 28 k-points) on 16 vCPUs (Intel Xeon).", "BoltzTraP2, band interpolation and Boltzmann transport (6 atoms, 6 bands, 657 irreducible k-points): 11 s on 4 vCPUs (AMD EPYC).", "BoltzTraP2, band interpolation and search for valleys (6 atoms, 6 bands, 657 irreducible k-points): 9 s on 4 vCPUs (AMD EPYC).", "Together these used 43 vCPU-minutes."]}}